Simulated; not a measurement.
{"formula": "MoIrZn", "space_group": "P4mm", "property": "electric field gradients and quadrupole couplings", "method": {"name": "r²SCAN", "program": "dft", "known_error": "These runs use's own PAW data, which differ from the ground state's."}, "notes": ["The gradients are for atoms at rest. Vzz is the tensor's principal value of largest size. A coupling is the size of eQVzz/h, for the isotope's tabulated quadrupole moment Q (Stone, IAEA, INDC(NDS)-0833, 2021). A site's number counts its element's sites in the structure's order.", "Spin–orbit coupling is left out, which can move the gradients at and beside Ir. In our tests it moved some heavy elements' by next to nothing, and Bi's in Bi₂Se₃ by over half."], "structure": {"cell": {"a": 2.793, "c": 11.074}, "sites": [["Mo", "1a", 0, 0, 0], ["Mo", "1a", 0, 0, 0.3466], ["Ir", "1b", 0.5, 0.5, 0.1668], ["Ir", "1b", 0.5, 0.5, 0.5087], ["Zn", "1a", 0, 0, 0.6686], ["Zn", "1b", 0.5, 0.5, 0.8284]], "relaxed_in": "r²SCAN", "starting_structure": "a calculated one from the Alexandria database"}, "values": {"sites": {"Mo1": {"Vzz_1e21_V_per_m2": 5.63, "asymmetry": 0.0, "isotope": "95Mo", "quadrupole_coupling_size_MHz": 2.99, "highest_NQR_line_MHz": 0.898}, "Mo2": {"Vzz_1e21_V_per_m2": 2.38, "asymmetry": 0.0, "isotope": "95Mo", "quadrupole_coupling_size_MHz": 1.27, "highest_NQR_line_MHz": 0.38}, "Ir1": {"Vzz_1e21_V_per_m2": -5.23, "asymmetry": 0.0, "Vzz_axis": "along c", "isotope": "191Ir", "quadrupole_coupling_size_MHz": 103, "highest_NQR_line_MHz": 51.6}, "Ir2": {"Vzz_1e21_V_per_m2": 14.9, "asymmetry": 0.0, "Vzz_axis": "along c", "isotope": "191Ir", "quadrupole_coupling_size_MHz": 295, "highest_NQR_line_MHz": 147}, "Zn1": {"Vzz_1e21_V_per_m2": 0.99, "asymmetry": 0.0, "isotope": "67Zn", "quadrupole_coupling_size_MHz": 2.92, "highest_NQR_line_MHz": 0.877}, "Zn2": {"Vzz_1e21_V_per_m2": 0.86, "asymmetry": 0.0, "isotope": "67Zn", "quadrupole_coupling_size_MHz": 2.52, "highest_NQR_line_MHz": 0.757}}}, "ground_state": {"method": "r²SCAN", "program": "dft", "energy_above_hull_meV_per_atom": 58, "magnetic_order": "none"}, "notes_on_the_results": {"notes": ["By Löwdin's projections in the DFT code, Ir1's d orbitals hold 7.85 electrons, and dxy + dx²−y² − (dxz + dyz)/2 − dz² is +0.01, with z along the axis of Vzz; Ir2's d orbitals hold 8.10 electrons, and dxy + dx²−y² − (dxz + dyz)/2 − dz² is −0.05, with z along the axis of Vzz. These counts move charge from anions to cations, so they compare only between sites with like neighbours, and to about 0.03 electron. A positive imbalance makes Vzz more positive, but uneven p orbitals, which aren't counted, often outweigh it.", "The gradient at Ir1 and Ir2 is less sure than the known error says.", "At Mo1, Mo2, Zn1 and Zn2, a coarser mesh of k-points may change the gradient by up to a quarter, or by 0.04 × 10²¹ V/m² where it is small."]}, "run_times": {"this_property": ["r²SCAN single point with electric field gradients (6 atoms, 4,410 k-points): 87 s on 4 vCPUs (Intel Xeon).", "r²SCAN single point with electric field gradients on a coarser k-mesh as a check (6 atoms, 2,048 k-points): 36 s on 4 vCPUs (Intel Xeon).", "r²SCAN single point (6 atoms, 972 k-points): 30 s on 4 vCPUs (AMD EPYC).", "Together these used 10 vCPU-minutes."]}}